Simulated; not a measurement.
{"formula": "NaSmTiO4", "space_group": "P4/nmm", "property": "effective masses", "method": {"name": "r²SCAN without spin–orbit coupling or phonons, as the bare bands' conductivity masses, averaged over each edge's carriers at 300 K", "program": "Our DFT code and BoltzTraP2 26.3.1"}, "notes": ["A carrier's mass is the harmonic mean over directions.", "The distance to the next band is the least at one k-point, among the states within 0.1 eV of the edge.", "Real 4f levels, which are left out, can lie within the gap, and then take the place of a band edge.", "Values are capped at 50 mₑ. A heavier mass is only rough, and the interpolation's noise can make it far too light.", "Coordinates of k are in the reciprocal axes of the conventional cell.", "The remaining notes are on the crystal's structure and ground state.", "Sm is calculated as trivalent, with its 4f electrons held in the core, so their moment and levels are left out. Its PAW file is pslibrary's, regenerated with an added f projector that was set by agreement with VASP.", "Sm's empty 4f level may really lie below the conduction band, and narrow the gap.", "The gap in r²SCAN is usually too narrow, unless a real 4f level lies inside it."], "caution": "Some of these results are doubtful; see the notes after them.", "structure": {"origin_choice": 2, "cell": {"a": 3.703, "c": 12.916}, "sites": [["Na", "2c", 0.25, 0.25, 0.0824], ["Sm", "2c", 0.25, 0.25, 0.3927], ["Ti", "2c", 0.25, 0.25, 0.7698], ["O", "2c", 0.25, 0.25, 0.5687], ["O", "2c", 0.25, 0.25, 0.9053], ["O", "4f", 0.75, 0.25, 0.2687]], "relaxed_in": "r²SCAN", "starting_structure": "a calculated one from the Materials Project"}, "values": {"electron_mass_mₑ": 0.91, "electron_masses_by_direction_mₑ": {"in the ab plane": 0.61, "along c": "over 50"}, "electron_density_of_states_mass_mₑ": 2.4, "effective_density_of_conduction_states_at_300_K_per_cm3": 9.1e+19, "conduction_bottom_at": "Γ", "distance_to_the_next_conduction_band_eV": 0.0, "hole_mass_mₑ": 5.0, "hole_masses_by_direction_mₑ": {"in the ab plane": 3.6, "along c": 27}, "hole_density_of_states_mass_mₑ": 11, "effective_density_of_valence_states_at_300_K_per_cm3": 8.9e+20, "valence_top_at": "near k = (0.15, 0, 0)", "distance_to_the_next_valence_band_eV": 0.0}, "ground_state": {"method": "r²SCAN", "program": "our DFT code", "energy_above_hull_meV_per_atom": 9, "magnetic_order_without_4f_moments": "none"}, "notes_on_the_results": {"notes": ["Electrons, whose edge lies at Γ: 0.61 mₑ in the ab plane and over 35000 along c, with a harmonic mean of 0.91. Their density-of-states mass, with all bands and valleys, is 2.36 mₑ. Two bands meet at the edge."], "on_the_method": {"known_error": "We have no test on bands as narrow as its holes', whose masses depend strongly on the functional, and whose real carriers often hop as small polarons."}}, "run_times": {"this_property": ["Our DFT code, r²SCAN single point with band energies, 2 runs (14 atoms, 50 k-points): 9 s (bands at 1 k-point) and 14 s (bands at 44 k-points) on 4 vCPUs (AMD EPYC).", "Our DFT code, r²SCAN single point with band energies, 5 runs (14 atoms, 50 k-points): from 7 s (bands at 108 k-points) to 14 s (bands at 320 k-points) on 16 vCPUs (AMD EPYC), summing to 53 s.", "BoltzTraP2, band interpolation and Boltzmann transport (14 atoms, 7 bands, 556 irreducible k-points): 12 s on 4 vCPUs (AMD EPYC).", "Together these used 16 vCPU-minutes."]}}